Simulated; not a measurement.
{"formula": "PdTe", "space_group": "Imm2", "property": "plasma frequency and Fermi velocity", "method": {"name": "r²SCAN", "program": "The DFT code and BoltzTraP2 26.3.1", "known_error": "In our tests on 28 metals, its plasma frequencies missed the measured ones by 13% in the median and were mostly too high, most of all in the magnets Fe and FeSn, at 1.7 and 2.6 times the measured."}, "notes": ["BoltzTraP2 interpolated the bands from 1634 irreducible k-points. The sums over the Fermi surface are at 300 K, without spin–orbit coupling. The plasma frequency is Drude's, unscreened. All electrons are taken to have one mean free path λ, which isn't calculated. Correlations that make electrons heavier are left out."], "structure": {"cell": {"a": 3.932, "b": 12.016, "c": 5.947}, "sites": [["Pd", "2a", 0, 0, 0], ["Pd", "4d", 0, 0.1694, 0.318], ["Te", "2b", 0, 0.5, 0.8137], ["Te", "4d", 0, 0.1832, 0.7687]], "relaxed_in": "r²SCAN", "starting_structure": "a calculated one from the Alexandria database"}, "values": {"plasma_frequency_eV": 3.86, "rms_fermi_velocity_1e5_m_per_s": 4.9, "resistivity_times_mean_free_path_1e-16_ohm_m2": 17.3, "lowest_plasma_frequency_eV": 2.79, "highest_plasma_frequency_eV": 4.58, "resistivity_times_mean_free_path_along_best_axis_1e-16_ohm_m2": 12.8, "resistivity_times_mean_free_path_along_worst_axis_1e-16_ohm_m2": 31.1}, "ground_state": {"method": "r²SCAN", "program": "dft", "energy_above_hull_meV_per_atom": 84, "magnetic_order": "none"}, "notes_on_the_results": {"notes": ["The plasma frequency is 4.58 eV along a, 4.00 along c and 2.79 along b, with a root mean square of 3.86. On their own k-mesh, these sums have 0.56 states per eV and atom at the Fermi level.", "The resistivity times λ is 12.8 × 10⁻¹⁶ Ω m² along a, 15.8 along c and 31.1 along b, with a harmonic mean of 17.3.", "The remaining notes are on the crystal's structure and ground state.", "Another structure of this formula, a measured one (COD 1538227) in space group P6_3/mmc, lies 61 meV per atom below the crystal."]}, "run_times": {"this_property": ["r²SCAN single point with band energies (6 atoms, 320 k-points, bands at 98 k-points): 24 s on 4 vCPUs (AMD EPYC).", "r²SCAN single point with band energies, 6 runs (6 atoms, 320 k-points): from 13 s (bands at 320 k-points) to 36 s (bands at 1,634 k-points) on 16 vCPUs (AMD EPYC), summing to 2.1 min.", "BoltzTraP2, band interpolation and Boltzmann transport, 4 runs (6 atoms, 6 bands): from 5 s (98 irreducible k-points) to 14 s (1,634 irreducible k-points) on 4 vCPUs (AMD EPYC), summing to 31 s.", "Together these used 37 vCPU-minutes."]}}